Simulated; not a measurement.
{"fragment": "SiHCl2", "formula": "SiHCl2", "face": "Mo(111)", "about": "Part of a network of reactions for the thermal atomic layer deposition of Mo on itself. The slab was cut from the crystal at rev-vdW-DF2's lattice (a = 3.149 Å), and is 9.7 Å thick, with its lowest 50% of atoms held. In rev-vdW-DF2 its surface energy is 8% above that of the lowest face that was tried, (110). In rev-vdW-DF2's tests of this slab with Cl, CO and an adatom, a finer k-mesh than the energies' moved an energy of adsorption by up to 0.03 eV (1.5%), a wider cell (where the site was the same) by 0.010 eV (0.6%), and more held layers by 0.06 eV (3.7%), where the percentages are of those energies' mean size.", "method": "Plane-wave PAW DFT. rev-vdW-DF2 made the structures and vibrations, from starts that learned potentials proposed, and r²SCAN+rVV10, optB88-vdW and RPBE are single points on those structures. optB88-vdW is close kin to rev-vdW-DF2, so their agreement shows little, and RPBE has no dispersion, so it binds large fragments too weakly. A star marks what is adsorbed. Each fragment is alone in its cell on a clean face, where a film that grows is crowded and rough. Energies are electronic, with no zero-point energy unless they say so. The slab is Mo84, with its lowest 42 atoms held, in a cell of 1.20 nm² by 25 Å, with a dipole correction. Its k-mesh is 2×2 shifted for structures and 3×3 shifted for energies, which are extrapolated from a Gaussian smearing of 0.2 eV. Each energy had a search for lower electronic states. rev-vdW-DF2's also tested for a magnet, and the other methods have spin only where it found one. Free molecules and solids were relaxed in rev-vdW-DF2 too, in cells and meshes of their own, and each method has one cutoff for them and the slab. Atoms count as bonded within 1.22 times the sum of their covalent radii plus 0.1 Å, and hollows of different stacking aren't told apart. Wavenumbers are with the slab held still, so by the reduced mass the stretch of a bond to one of its atoms is too low, by up to about half where that atom is much the lighter.", "search": "The learned potential PET-MAD relaxed 112 starts, which were made by docking it at random sites. It then tried 64 changes to the lowest. Another learned potential relaxed 144 more starts. DFT relaxed 2 of the proposed structures.", "known_errors": ["Against 9 binding energies of H, O and small molecules on Ru, Rh and Ir, derived from measurements, the mean absolute error was 0.33 eV (29% of the mean size) in rev-vdW-DF2, 0.49 (43%) in r²SCAN+rVV10, 0.33 (29%) in optB88-vdW and 0.29 (25%) in RPBE. In rev-vdW-DF2, all of them were too strong. RPBE's error is mostly that of NH₃ and two alkanes, which it binds too weakly or not at all. In rev-vdW-DF2, 7 differences between them of over 0.2 eV (0.61 on average) were 25% off, and 100% had the right sign. So rev-vdW-DF2 missed our pass mark (0.2 eV and 25%, with differences under 50% off and 85% right in sign). Trends between faces are barely tested. No measured case had a halogen, a precursor or a large ligand, or was on Mo or a compound.", "A random 75 early fragments were searched again, about three times as hard and from another seed. In rev-vdW-DF2 that found a state over 0.1 eV lower (3% of a mean formation energy) in 6 of them, by at most 0.8 eV. The larger ones among them had had about 50 to 65 starts on PET-MAD, where later ones have 112."], "first_starts_that_became_something_else_on_PET-MAD": {"SiH* + 2 Cl*": 43, "2 Cl* + H* + Si*": 37, "SiCl2* + H*": 6, "SiHCl* + Cl*": 5, "others": 2}, "formation_energy_eV": {"reaction": "2 HCl(g) + SiH4(g) → SiHCl2* + 2.5 H2(g)", "rev-vdW-DF2": -3.89, "r²SCAN+rVV10": -4.21, "optB88-vdW": -3.91, "RPBE": -2.9, "range": "1.31 eV, 35% of their mean size (0.32 eV without RPBE)", "signs": "agree"}, "in_rev-vdW-DF2": {"bonded": "Cl to 1 Mo (×2); Si to 4 Mo; H to 1 Mo", "bonds_to_the_slab_Å": {"Cl1–Mo(s)": [2.7], "Si2–Mo(s)": [2.35, 2.71, 3.12, 3.13], "H3–Mo(s)": [2.07], "Cl4–Mo(s)": [2.7]}, "own_bonds_Å": {"Cl1–Si2": 2.19, "Si2–H3": 1.6, "Si2–Cl4": 2.19}, "bader_charge_e": -0.61, "bader_charges_e": {"Cl1": -0.71, "Si2": 1.43, "H3": -0.62, "Cl4": -0.71}, "work_function_eV": {"clean": 4.27, "with_it": 4.37}, "d_band_centre_of_the_bonded_atoms_when_clean_eV": -0.12, "largest_move_of_a_slab_atom_Å": 0.18, "wavenumbers_cm-1": "47 72 84 115 144 179 292 368 416 579 915 1588", "structure_Å": "Cl1 0.00 0.00 2.61; Si2 -1.14 -1.50 1.50; H3 -2.63 -1.23 2.02; Cl4 -0.64 -3.32 2.61; Mo(s) 0.90 0.38 0.10; Mo(s) -0.75 -1.60 -0.81; Mo(s) -3.43 -1.07 0.12; Mo(s) 0.06 -4.03 0.10"}, "doubts": ["Some of these results are doubtful; see the notes after them."], "notes_on_the_results": {"doubts": ["In DFT 1 of its 2 starts didn't stay whole, and the lowest of those became SiH* + 2 Cl*, so this minimum may be a high and short-lived one, whose energy is no guide to how strongly the face binds it."]}, "run_times": ["a search for a fragment's poses with the learned potential PET-MAD (88 atoms): 1,084 s on 16 vCPUs (Intel Xeon).", "relaxations with a learned potential, and not DFT (88 atoms): 30 s on one shared H100.", "rev-vdW-DF2 relaxation of a slab, 3 runs (84 to 88 atoms): 71 to 385 s each on 16 vCPUs (AMD EPYC, Intel Xeon).", "rev-vdW-DF2 single point on a slab, with a search for lower electronic states, 3 runs (84 to 88 atoms): 55 to 929 s each on 16 vCPUs (AMD EPYC, Intel Xeon).", "r²SCAN+rVV10 single point on a slab, with a search for lower electronic states, 2 runs (84 to 88 atoms): 183 to 399 s each on 16 vCPUs (AMD EPYC).", "optB88-vdW single point on a slab, with a search for lower electronic states, 2 runs (84 to 88 atoms): 81 to 120 s each on 16 vCPUs (AMD EPYC, Intel Xeon).", "RPBE single point on a slab, with a search for lower electronic states, 2 runs (84 to 88 atoms): 69 to 168 s each on 16 vCPUs (AMD EPYC, Intel Xeon).", "rev-vdW-DF2 force constants of an adsorbate by finite differences in the DFT code (88 atoms): 435 s on 16 vCPUs (AMD EPYC)."]}